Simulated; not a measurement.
{"formula": "Cu6As4S9", "space_group": "P1", "property": "point defect", "of": {"defect": "Mg on Cu's site", "site": ["Cu", "1a", 0.8518, 0.9369, 0.6099]}, "method": {"name": "HSE06 supercell at one k-point, with the atoms held where r²SCAN left them after a search in PBEsol, and corrected for its size", "program": "VASP 6.6.1, with our DFT code for the band gap and the permittivities, and pydefect 0.10.1 for the correction"}, "notes": ["This Mg has its usual valence at a charge of +1, so at −1 the last electrons may be trapped on the host's atoms beside it, or lie in its own 3s shell. Only the nearest neighbours are listed, so longer bonds may be left out.", "The remaining notes are on the crystal's structure and ground state.", "r²SCAN puts Cu's and Ag's filled d levels too high, so such a compound's gap is typically 0.6 to 1.1 eV too narrow, and can close."], "caution": "Some of these results are doubtful; see the notes after them.", "values": {"host_band_gap_eV": 1.11, "stable_charges": [1, -1], "transition_levels": [{"charges": "+1/-1", "above_valence_band_eV": 0.54, "below_conduction_band_eV": 0.57}]}, "structure": {"cell": {"a": 9.078, "b": 9.07, "c": 9.829, "alpha": 90.11, "beta": 107.75, "gamma": 109.44}, "sites": [["Cu", "1a", 0, 0, 0], ["Cu", "1a", 0.0441, 0.3502, 0.8063], ["Cu", "1a", 0.1327, 0.0503, 0.3971], ["Cu", "1a", 0.3369, 0.4508, 0.5994], ["Cu", "1a", 0.378, 0.7764, 0.4043], ["Cu", "1a", 0.4468, 0.143, 0.1904], ["Cu", "1a", 0.4979, 0.4978, 0.9969], ["Cu", "1a", 0.5759, 0.1692, 0.6014], ["Cu", "1a", 0.647, 0.5259, 0.3848], ["Cu", "1a", 0.6911, 0.9051, 0.1918], ["Cu", "1a", 0.8043, 0.5962, 0.8066], ["Cu", "1a", 0.8518, 0.9369, 0.6099], ["As", "1a", 0.091, 0.6983, 0.6134], ["As", "1a", 0.1764, 0.3894, 0.2177], ["As", "1a", 0.2558, 0.7536, 0.999], ["As", "1a", 0.2811, 0.0657, 0.7817], ["As", "1a", 0.5095, 0.8319, 0.7843], ["As", "1a", 0.756, 0.2549, 1.0007], ["As", "1a", 0.8713, 0.2854, 0.3738], ["As", "1a", 0.9286, 0.6106, 0.2052], ["S", "1a", 0.054, 0.1022, 0.8004], ["S", "1a", 0.0816, 0.4387, 0.5982], ["S", "1a", 0.1313, 0.7963, 0.3941], ["S", "1a", 0.2015, 0.1509, 0.2019], ["S", "1a", 0.2493, 0.4914, 1.0094], ["S", "1a", 0.3359, 0.1976, 0.6002], ["S", "1a", 0.4014, 0.5328, 0.3963], ["S", "1a", 0.4363, 0.8856, 0.2058], ["S", "1a", 0.4889, 0.2433, 0.9887], ["S", "1a", 0.549, 0.5988, 0.7955], ["S", "1a", 0.5932, 0.9258, 0.5995], ["S", "1a", 0.6343, 0.2735, 0.4048], ["S", "1a", 0.6999, 0.6543, 0.1972], ["S", "1a", 0.7409, 0.9893, 0.9866], ["S", "1a", 0.7831, 0.3352, 0.7942], ["S", "1a", 0.8367, 0.6815, 0.5946], ["S", "1a", 0.8799, 0.0429, 0.4027], ["S", "1a", 0.9964, 0.7473, 0.0107]], "relaxed_in": "r²SCAN", "starting_structure": "a measured one from the Crystallography Open Database"}, "ground_state": {"method": "r²SCAN", "program": "our DFT code", "energy_above_hull_meV_per_atom": 32, "magnetic_order": "none"}, "notes_on_the_results": {"notes": ["Charges from +1 to −1 were calculated, in a supercell of 76 atoms whose images lie 10.5 Å apart. There, at one mean-value k-point, away from Γ, VASP relaxed 13 defect structures with PBEsol, and then, with r²SCAN, the best at each charge that the defect held. A relaxation stops, often at its first step in the second functional, once it is predicted to gain under 4 meV more in the first or 8 meV in the second, and that gain is counted. One that runs out of steps may have up to 50 meV left. The size correction (after Kumagai and Oba) uses a static permittivity of 13.0 to 15.3 by axis, from our DFT code's perturbation theory with r²SCAN. That functional gives this crystal a direct gap of only 0.52 eV, so the permittivity is a rough one, from a coarse k-mesh that avoids the points of high symmetry. Of three sites it is on the one that is lowest at a charge of +1, by 0.05 and 0.21 eV in PBEsol. Its other charges were started only there, and on another site its levels may differ. Of the twelve sites that Cu has, only three were calculated.", "VASP then ran HSE06 on two of the defect's structures and on the perfect cell, with the atoms held. Those are the states that were stable in r²SCAN or might become so, and the hybrid hasn't tested any other charge. The valence-band top is the perfect cell's highest level, moved by r²SCAN's step from its k-point to the true top, and the gap of 1.1 eV is HSE06's by our DFT code.", "As the Fermi level rises through the gap, the defect's charge goes from +1 to −1. (+1/−1) lies 0.54 eV above the valence-band top and 0.57 eV below the conduction-band bottom. It takes more than one electron at once (negative U), and there the charge 0 lies 0.50 eV higher by a hydrogen-like estimate.", "Counting from the valence-band top, the study from r²SCAN's energies, in the same gap, has (+1/−1) unsettled at 0.58 eV.", "At a charge of +1, it has 4 S at 2.41 Å, where Cu had 4 S at 2.28 to 2.30 Å. At a charge of −1, it has 4 S at 2.41 to 2.44 Å, where Cu had 4 S at 2.28 to 2.30 Å.", "Not every starting structure settled in the search for a distortion that traps an electron at a charge of +1, so a lower state at a charge of 0 may have been missed."], "on_the_method": {"known_error": "Twenty donors' levels were 0.13 eV from measured ones on average, but the eight deeper than 0.1 eV were 0.3 off and the worst 1.2."}}, "run_times": {"this_property": ["Our DFT code, r²SCAN single point (38 atoms, 18 k-points): 11 s on 16 vCPUs (AMD EPYC).", "Our DFT code, HSE06 single point with band energies (38 atoms, 12 k-points, bands at 3 k-points): 6.2 min on 32 vCPUs (AMD EPYC).", "Our DFT code, r²SCAN single point with band energies (38 atoms, 36 k-points, bands at 4 k-points): 49 s on 16 vCPUs (AMD EPYC).", "Our DFT code, r²SCAN DFPT permittivity and Born charges with their ground state (38 atoms, 12 k-points): 25 min on 16 vCPUs (AMD EPYC).", "Our DFT code, r²SCAN DFPT Γ-point phonons with their ground state (38 atoms, 12 k-points): 8.3 min on 16 vCPUs (AMD EPYC).", "pydefect, finite-size charge corrections, 14 runs: 2 to 3 s each on 4 vCPUs, summing to 29 s.", "Its runs, timed or not, include those on the perfect crystal, and the semilocal search for the defect's structures."]}}